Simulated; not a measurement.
{"formula": "Y2Cu(SO4)2(TeO3)2", "space_group": "P-1", "property": "Bader charges", "method": {"name": "r²SCAN, with Bader's analysis of the density", "program": "our DFT code", "known_error": "In our tests on over 100 crystals, our DFT code's and VASP's mean charges of an element differed by 0.01 e in the median, and by about 0.3 e at most, in perchlorates, where our DFT code's match a calculation with all the electrons."}, "notes": ["Sites are numbered by element in the order of the structure's list, and are given only where an element's atoms differ by 0.05 e or more.", "A Bader charge is not an oxidation state: in a salt it's usually smaller, and in an alloy it also counts how the atoms share the space.", "Our own script averages the atoms' charges, and gives any maximum of the density on a bond between two like atoms of a non-metal or metalloid to those atoms.", "The values leave out spin–orbit coupling.", "The remaining notes are on the crystal's structure and ground state.", "r²SCAN can choose the wrong magnetic order, or give one to a crystal that really has none."], "caution": "The crystal's structure or ground state is in some doubt; see the notes after the results.", "structure": {"cell": {"a": 5.163, "b": 7.848, "c": 8.132, "alpha": 62.34, "beta": 74.1, "gamma": 85.29}, "sites": [["Y", "2i", 0.0677, 0.2505, 0.5206], ["Cu", "1a", 0, 0, 0], ["Te", "2i", 0.4923, 0.728, 0.1528], ["S", "2i", 0.2565, 0.7461, 0.7507], ["O", "2i", 0.147, 0.5843, 0.7393], ["O", "2i", 0.1412, 0.7438, 0.9368], ["O", "2i", 0.1772, 0.9212, 0.5934], ["O", "2i", 0.2527, 0.928, 0.1562], ["O", "2i", 0.2539, 0.5602, 0.3885], ["O", "2i", 0.2707, 0.1863, 0.7568], ["O", "2i", 0.4477, 0.2607, 0.2861]], "relaxed_in": "r²SCAN", "starting_structure": "a measured one from the Crystallography Open Database"}, "values": {"mean_charges_e": {"Y": 2.35, "Cu": 1.25, "Te": 2.43, "S": 4.09, "O": -1.36}, "charges_of_unlike_sites_e": {"O1": -1.42, "O2": -1.42, "O3": -1.44, "O4": -1.23, "O5": -1.29, "O6": -1.25, "O7": -1.44}, "mean_basin_volumes_Å3": {"Y": 12.3, "Cu": 8.9, "Te": 17.9, "S": 3.5, "O": 14.6}}, "ground_state": {"method": "r²SCAN", "program": "our DFT code", "energy_above_hull_meV_per_atom": 0, "magnetic_order": "antiferromagnetic"}, "notes_on_the_results": {"notes": ["The remaining notes are on the crystal's structure and ground state.", "Without a U, the gap in r²SCAN of a compound with moments on an open d shell can be several times too narrow."]}, "run_times": {"this_property": ["Our DFT code, r²SCAN single point with Bader charges (42 atoms, 80 k-points, spin-polarised): 48 s on 16 vCPUs (AMD EPYC)."]}}